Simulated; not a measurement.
{"formula": "LuPO4", "space_group": "I4_1/amd", "property": "the elastic constants, and the bulk, shear and Young's moduli, in a hybrid", "method": {"name": "small strains in a hybrid, starting from the crystal as relaxed in HSEsol", "program": "dft", "run_in": "HSEsol", "as_run": ["The DFT code strained the relaxed crystal in HSEsol. Its stresses are corrected for a coarse k-mesh by runs of r²SCAN."], "in_general": "The crystal is strained slightly along each independent direction, in the hybrid that relaxed it and its own magnetic order. Each cell's atoms are relaxed on a coarse k-mesh, and r²SCAN's change of stress on a fine one corrects for that, except in a magnetic or correlated insulator, or where a strain nearly closes r²SCAN's gap. The moduli are Hill's means at 0 K. The DFT code relaxes the crystal and each strained cell's atoms, and gives the stresses. Our own scripts combine them and fit the constants."}, "notes": ["The DFT code strained the relaxed crystal in HSEsol. Its stresses are corrected for a coarse k-mesh by runs of r²SCAN."], "caution": "Some of these results are doubtful; see the notes after them.", "values": {"bulk_modulus_in_GPa": 166, "shear_modulus_in_GPa": 76, "Young's_modulus_in_GPa": 199}, "structure": {"origin_choice": 2, "cell": {"a": 6.761, "c": 5.916}, "sites": [["Lu", "4a", 0, 0.75, 0.125], ["P", "4b", 0, 0.25, 0.375], ["O", "16h", 0, 0.0735, 0.2127]], "relaxed_in": "HSEsol", "starting_structure": "a measured one from the Crystallography Open Database"}, "notes_on_the_results": {"notes": ["Elastic constants in GPa (atoms relaxed under strains of about 1%, x along a and y in the plane of a and b): C₁₁ = 312, C₁₂ = 34.5, C₁₃ = 109, C₃₃ = 410, C₄₄ = 87.4, C₆₆ = 23.2.", "A polycrystal, by Hill's mean: bulk modulus 166 GPa, shear modulus 76.3 GPa, Young's modulus 199 GPa, Poisson's ratio 0.30. The crystal is so anisotropic that the mean is only a rough guide, since Reuss's and Voigt's bounds put the shear modulus between 61.0 and 91.6 GPa.", "Held at HSEsol's lattice and not its own, and with its atoms relaxed, r²SCAN gives a bulk modulus of 177 GPa and a shear modulus of 77.8 GPa."]}, "run_times": {"this_calculation": ["r²SCAN relaxation in a fixed cell for the elastic constants, 3 runs (12 atoms, 5×5×5 k-mesh): from 12 s to 21 s (both of those: 4 steps) on 4 vCPUs, summing to 47 s.", "r²SCAN relaxation in a fixed cell for the elastic constants, 2 runs (12 atoms, 5×5×5 k-mesh, 5 steps): 8 to 13 s each on 16 vCPUs.", "HSEsol relaxation in a fixed cell for the elastic constants, 4 runs (12 atoms, 3×3×3 k-mesh): from 23 s (3 steps) to 47 s (5 steps) on 16 vCPUs (AMD EPYC), summing to 2.5 min.", "r²SCAN single point for the elastic constants, 8 runs (12 atoms): from 4 s (3×3×3 k-mesh) to 9 s (5×5×5 k-mesh) on 4 vCPUs, summing to 47 s.", "Together these used 52 vCPU-minutes."]}}